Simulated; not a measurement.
{"formula": "La12Co6Cu", "space_group": "Im-3", "property": "orbital make-up of the electronic states", "method": {"name": "r²SCAN, with Löwdin's projections of the states", "program": "our DFT code", "known_error": "In our tests on 61 crystals, our DFT code and VASP agreed within 0.05 eV on a centre and 1 point on a share nine times in ten, but another choice of orbitals often changes a share by 10 to 60% of itself, and typically moves a centre by 0.1 eV, or by 0.3 for an early metal's d and 0.7 for a metal's p."}, "notes": ["Our DFT code projects the states on free atoms' orbitals, made orthogonal by Löwdin's method, and our own script averages over energy, so counts and shares are approximate.", "A shell's centre is the mean energy of the middle 80% of its filled states, over all its element's atoms, and its marks are the means around their 10% and 90% points. Its count includes its share of the bonds, so a formally empty shell has one too.", "Energies are from the Fermi level, and states are counted down to −12 eV, or −17 for La 5d. A shell may have gaps between its marks, so its centre is a mean and needn't be a level. Weight in a distant band can pull a mark far out, and the centre too.", "Densities of states are of both spins, and are converged to about 5%, except beside narrow peaks and in dips. Those at the Fermi level are averaged over about 0.1 eV, so beside a steep edge they take in its tail.", "The rest of the states lies in shells that aren't named, such as most elements' outer s, or in no orbital, as between the atoms. Most metals' empty p shells aren't projected on, so their neighbours' counts and shares take in part of that weight.", "The d shell of La is wide enough to take in part of the neighbours' states, so its weight in the filled states and at the Fermi level can be too high.", "The f shell of La is empty in the free atom, so its count is mixed in from other states, and its weight in the filled states and at the Fermi level depends much on the projection.", "The remaining notes are on the crystal's structure and ground state.", "r²SCAN puts the magnetic metals Cr, Fe and Co too low in energy beside many of their compounds, so one that has been made can seem unstable, most of all where that element is among its competing phases.", "r²SCAN can give a metal moments that are too large, or that the real one lacks, and can choose the wrong order."], "caution": "The crystal's structure or ground state is in some doubt; see the notes after the results.", "values": {"filled_shells": {"La 5d": {"electrons_per_atom": 2.3, "centre_eV": -1.5, "lower_mark_eV": -3.0, "upper_mark_eV": -0.3}, "La 4f": {"electrons_per_atom": 0.2, "centre_eV": -1.21, "lower_mark_eV": -2.5, "upper_mark_eV": -0.2}, "Co 3d": {"electrons_per_atom": 7.9, "centre_eV": -1.72, "lower_mark_eV": -2.8, "upper_mark_eV": -0.7}, "Cu 3d": {"electrons_per_atom": 9.8, "centre_eV": -2.38, "lower_mark_eV": -2.5, "upper_mark_eV": -2.2}}, "states_at_the_fermi_level_per_eV_per_atom": 0.9, "mean_states_per_eV_per_atom_in_ranges_from_the_fermi_level": {"−1.5 to 0 eV": 1.38, "−0.3 to 0 eV": 0.89, "0 to 0.3 eV": 0.82, "0 to 1.5 eV": 1.3}, "shares_at_the_fermi_level_percent": {"La 5d": 55, "Co 3d": 23, "La 4f": 6, "the rest": 16}, "states_at_the_fermi_level_per_eV_per_atom_of_its_element": {"La 5d": 0.77, "La 4f": 0.082, "Co 3d": 0.65, "Cu 3d": 0.053}}, "structure": {"cell": {"a": 10.107}, "sites": [["La", "24g", 0, 0.1919, 0.3083], ["Co", "12e", 0.1127, 0, 0.5], ["Cu", "2a", 0, 0, 0]], "relaxed_in": "r²SCAN", "starting_structure": "a calculated one from the Alexandria database"}, "ground_state": {"method": "r²SCAN", "program": "our DFT code", "energy_above_hull_meV_per_atom": 92, "magnetic_order": "ferrimagnetic", "kind_of_order_is_decided_in_this_method": false}, "notes_on_the_results": {"notes": ["Within 1.5 eV of the Fermi level the density of states, per eV and atom and averaged over about 0.1 eV, is highest (1.94) at −1.40 eV. It stays above half of that from −2.78 to −0.38 eV, which reaches beyond those 1.5 eV. Within 1.5 eV of the Fermi level it is lowest (0.80) at +0.15 eV.", "The remaining notes are on the crystal's structure and ground state.", "The magnetic order is undecided, since the lowest states are too close to rank with confidence.", "A non-collinear magnetic order, of which none was calculated, is likely to be lower."]}, "run_times": {"this_property": ["Our DFT code, r²SCAN single point with density of states (19 atoms, 5×5×5 k-mesh, 9×9×9 k-mesh for the density of states, spin-polarised): 5.5 min on 16 vCPUs (AMD EPYC)."]}}